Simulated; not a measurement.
{"formula": "EuHBr", "space_group": "P4/nmm", "property": "infrared spectrum", "method": {"name": "r²SCAN, from the harmonic vibrations at Γ and the Born charges, with those charges from Berry phases, and with the electronic permittivity in HSE06", "program": "dft", "known_error": "In our tests of r²SCAN on 200 measured infrared and Raman lines of 41 crystals, half of the frequencies were within 1.6% and nine in ten within 7%, soft ones worst, but no intensity was compared with a measurement; none of those tests was on a magnet."}, "notes": ["In our tests HSE06's electronic permittivity was 5% below the measured one in MnO, but 20 and 51% above it in two compounds of Eu.", "By symmetry, the optical modes are 2A1g + B1g + 3Eg, seen in Raman spectra alone; and 2A2u + 2Eu, seen in infrared spectra alone.", "Only a few kinds of bond are examined in naming a mode's motion, so it may also stretch others.", "The lines are at their harmonic, transverse frequencies. Stability away from Γ wasn't calculated. Intensities are areas, averaged over directions and for a mole of the formula as it's written. A relative one has the largest as 100, and is null where symmetry forbids the line. Brackets give the direction of the field that is absorbed. Only the main shares of the kinetic energy are given.", "The remaining notes are on the crystal's structure and ground state.", "r²SCAN can make the volume of a compound of divalent Eu 5% too small.", "r²SCAN puts europium's filled 4f states too high, so the real gap may be much wider than r²SCAN's.", "r²SCAN can choose the wrong magnetic order, or give one to a crystal that really has none."], "values": {"infrared_active_lines": 4, "strongest_line_cm-1": 782, "its_intensity_km_per_mol": 1822, "total_intensity_km_per_mol": 2725, "highest_polar_longitudinal_frequency_cm-1": 1012, "lines": [{"frequency_cm-1": 75, "symmetry": "Eg", "relative_intensity": null, "raman_active": true, "kinetic_energy": "Eu 76%, Br 24%"}, {"frequency_cm-1": 80, "symmetry": "A2u (∥ c)", "relative_intensity": 3, "raman_active": false, "kinetic_energy": "Br 66%, Eu 34%"}, {"frequency_cm-1": 83, "symmetry": "A1g", "relative_intensity": null, "raman_active": true, "kinetic_energy": "Eu 72%, Br 28%"}, {"frequency_cm-1": 107, "symmetry": "Eu (⊥ c)", "relative_intensity": 5, "raman_active": false, "kinetic_energy": "Br 66%, Eu 34%"}, {"frequency_cm-1": 125, "symmetry": "Eg", "relative_intensity": null, "raman_active": true, "kinetic_energy": "Br 76%, Eu 24%"}, {"frequency_cm-1": 128, "symmetry": "A1g", "relative_intensity": null, "raman_active": true, "kinetic_energy": "Br 72%, Eu 28%"}, {"frequency_cm-1": 782, "symmetry": "Eu (⊥ c)", "relative_intensity": 100, "raman_active": false, "kinetic_energy": "H 100%", "motion": "stretches Eu–H"}, {"frequency_cm-1": 871, "symmetry": "B1g", "relative_intensity": null, "raman_active": true, "kinetic_energy": "H 100%", "motion": "stretches Eu–H"}, {"frequency_cm-1": 876, "symmetry": "Eg", "relative_intensity": null, "raman_active": true, "kinetic_energy": "H 100%", "motion": "stretches Eu–H"}, {"frequency_cm-1": 936, "symmetry": "A2u (∥ c)", "relative_intensity": 42, "raman_active": false, "kinetic_energy": "H 100%", "motion": "stretches Eu–H"}]}, "structure": {"origin_choice": 2, "cell": {"a": 4.138, "c": 7.271}, "sites": [["Eu", "2c", 0.25, 0.25, 0.1841], ["H", "2a", 0.75, 0.25, 0], ["Br", "2c", 0.25, 0.25, 0.6541]], "relaxed_in": "r²SCAN", "starting_structure": "a calculated one from the Open Quantum Materials Database"}, "ground_state": {"method": "r²SCAN", "program": "dft", "energy_above_hull_meV_per_atom": 0, "magnetic_order": "ferromagnetic"}, "notes_on_the_results": {"notes": ["The Born charges, as means over directions and each element's atoms, are 2.27 for Eu, −0.94 for H and −1.33 for Br."]}, "run_times": {"this_property": ["r²SCAN finite-difference Γ-point phonons with their ground state (6 atoms, 294 k-points, spin-polarised): 50 s on 16 vCPUs (AMD EPYC).", "r²SCAN single point with Berry-phase polarisation, 9 runs (6 atoms, 405 k-points, spin-polarised): 10 to 49 s each on 4 vCPUs, summing to 5.0 min.", "HSE06 single point (6 atoms, 64 k-points, spin-polarised): 17 s on 16 vCPUs (Intel Xeon).", "HSE06 DFPT permittivity and Born charges with their ground state (6 atoms, 64 k-points, further k-points of its own for the field's response, spin-polarised): 1.7 min on 16 vCPUs (AMD EPYC).", "Together these used 64 vCPU-minutes."]}}